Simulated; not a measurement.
{"formula": "LaNi2GaSb", "space_group": "P4/nmm", "property": "Mössbauer parameters", "of": {"nucleus": "121Sb"}, "method": {"name": "r²SCAN", "program": "dft", "known_error": "In our tests its isomer shifts missed 16 measured ones by 0.5 mm/s on average, and its quadrupole couplings missed 83 measured ones of various elements, three of them Sb's, by 10% in the median."}, "notes": ["The parameters are for atoms at rest. Velocities are for the γ ray of 37.13 keV. The coupling is eQVzz, for the ground level's tabulated quadrupole moment Q of −543 mb (Stone, IAEA, INDC(NDS)-0833, 2021).", "The isomer shift is against InSb, from the density at the nucleus by a straight line that is fitted to the measured shifts of 16 sites. In our tests that line put InSb itself at +0.47 mm/s, and not at zero. How well it ranks similar crystals hasn't been tested.", "Spin–orbit coupling is left out, which can move the gradients at and beside Sb. In our tests it moved some heavy elements' by next to nothing, and Bi's in Bi₂Se₃ by over half."], "structure": {"origin_choice": 2, "cell": {"a": 4.334, "c": 9.961}, "sites": [["La", "2c", 0.25, 0.25, 0.2538], ["Ni", "2a", 0.75, 0.25, 0], ["Ni", "2c", 0.25, 0.25, 0.6128], ["Ga", "2b", 0.75, 0.25, 0.5], ["Sb", "2c", 0.25, 0.25, 0.8654]], "relaxed_in": "r²SCAN", "starting_structure": "a calculated one from the Open Quantum Materials Database"}, "values": {"sites": {"Sb": {"isomer_shift_mm_per_s": 2.15, "quadrupole_coupling_mm_per_s": -2.25, "Vzz_1e21_V_per_m2": 5.14, "asymmetry": 0, "Vzz_axis": "along c (towards a neighbouring Ni)"}}}, "ground_state": {"method": "r²SCAN", "program": "dft", "energy_above_hull_meV_per_atom": 100, "magnetic_order": "none"}, "notes_on_the_results": {"notes": ["By Löwdin's projections, Sb's valence shell holds 1.52 s and 3.72 p electrons, of which the p orbital along the axis of Vzz holds 1.21 electrons, and the two across it 1.26 each on average. These counts move charge from anions to cations, so they compare only between sites with like neighbours, and to about 0.03 electron. In our tests an imbalance of under 0.2 electron followed the gradient poorly. In a few test crystals an s electron was worth about −19 mm/s of shift, and a p electron +1."]}, "run_times": {"this_property": ["r²SCAN single point with electric field gradients (10 atoms, 2,250 k-points): 16 s on 16 vCPUs (AMD EPYC).", "r²SCAN single point with electric field gradients (10 atoms, 968 k-points): 81 s on 4 vCPUs (Intel Xeon).", "r²SCAN single point (10 atoms, 486 k-points): 74 s on 4 vCPUs (Intel Xeon).", "Together these used 15 vCPU-minutes."]}}